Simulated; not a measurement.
{"formula": "Cs2(SH)I", "space_group": "P2_1/m", "property": "refractive index and optical absorption", "method": {"name": "r²SCAN+rVV10 by independent particles, moved to HSE06's gap, without excitons, local fields, phonons or spin–orbit coupling", "program": "dft", "known_error": "In our tests on 54 crystals with direct gaps over 1.2 eV, it missed the refractive index measured below the gap by 3% on average, while Abbe numbers were about a quarter too high, and absorption near the edge was often only half the measured."}, "notes": ["If p, d or f levels of I form a band edge, spin–orbit coupling mixes them, which can brighten a weak or forbidden transition, though not one that parity forbids, and can shrink the spread between polarisations.", "The remaining notes are on the crystal's structure and ground state.", "The gap in r²SCAN+rVV10 is typically 20 to 30% too narrow, by our tests."], "caution": "Some of these results are doubtful; see the notes after them.", "structure": {"cell": {"a": 7.64, "b": 6.318, "c": 8.42, "beta": 122.58}, "sites": [["Cs", "2e", 0.2318, 0.25, 0.3407], ["Cs", "2e", 0.2602, 0.25, 0.8875], ["H", "2e", 0.7348, 0.25, 0.7248], ["S", "2e", 0.7431, 0.25, 0.8889], ["I", "2e", 0.7578, 0.25, 0.3867]], "relaxed_in": "r²SCAN+rVV10", "starting_structure": "a calculated one, made by putting other elements into a structure from the Materials Project or the Crystallography Open Database and relaxing it with the learned potential PET-OMat"}, "values": {"refractive_index_at_long_wavelengths": 1.82, "electronic_permittivity": 3.3, "refractive_index_at_589_nm": 1.86, "refractive_index_at_589_nm_by_polarisation": {"nearly perpendicular to the bc plane": 1.85, "along b": 1.85, "at 4° from c": 1.88}, "birefringence_at_long_wavelengths": 0.035, "birefringence_at_589_nm": 0.036, "abbe_number": 29, "onset_of_direct_absorption_at_1_per_μm_eV": 4.94, "onset_above_band_gap_eV": 0.4, "onset_of_direct_absorption_at_10_per_μm_eV": 5.55, "direct_absorption_at_589_nm_per_μm": 0, "efficiency_of_an_ideal_solar_cell_0.5_μm_thick_by_direct_absorption_percent": 0.0}, "ground_state": {"method": "r²SCAN+rVV10", "program": "dft", "energy_above_hull_meV_per_atom": 17, "magnetic_order": "none"}, "notes_on_the_results": {"notes": ["Every transition is moved up by 0.69 eV, which makes the least direct gap 4.54 eV, as in HSE06. That is also its band gap.", "The transition across r²SCAN+rVV10's least direct gap, at Γ, is weak: its Kane energy 2|p|²/m is 0.02 eV, as a mean over polarisations. The first transition at that point whose mean Kane energy is 1 eV or more lies 0.43 eV higher.", "Direct absorption that is under 1 per μm, but can still matter in a thick piece, begins at the least direct gap of 4.54 eV.", "Some polarisation reaches 1 per μm at 4.87 eV, and at 5.44 eV all of them do, a spread of 0.57 eV. The first polarisation lies along b and the last at 3° from c, 90° apart.", "Up to 12 eV, the mean ε₂, smoothed by 0.1 eV, has a peak of 5.1 at 6.7 eV.", "Spin–orbit coupling, which is left out, narrows the least direct gap by 0.06 eV, and may move the onsets by as much.", "The onsets share the error of HSE06's gap. In our tests on crystals other than halides to which it gave 4 to 6 eV, HSE06 missed 14 measured band gaps by 0.4 eV on average, nearly always too narrow, and 28 edges of absorption by as much, either way.", "The remaining notes are on the crystal's structure and ground state.", "The crystal's relaxation moved far from the starting structure."]}, "run_times": {"this_property": ["HSE06 single point with band energies (10 atoms, 20 k-points, bands at 7 k-points): 9 s on 16 vCPUs (AMD EPYC 9R45).", "r²SCAN+rVV10 single point with independent-particle optics (10 atoms, 60 k-points, 30-point k-mesh for the optics, 101 bands, k·p interpolation between the k-points): 76 s on 4 vCPUs (Intel Xeon).", "r²SCAN+rVV10 single point with independent-particle optics (10 atoms, 60 k-points, 1 k-point for the optics, 28 empty bands): 42 s on 4 vCPUs (Intel Xeon).", "Together these used 10 vCPU-minutes."]}}